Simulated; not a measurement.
{"formula": "Mg3ZnO4", "space_group": "Cm", "property": "point defect", "of": {"defect": "Ho on Zn's site"}, "method": {"name": "HSE06 supercell at one k-point, with the atoms held where r²SCAN left them after a search in PBEsol, and corrected for its size, with the 4f electrons of Ho held in the core, as many as Ho³⁺ has", "program": "VASP 6.6.1, with our DFT code for the band gap and the permittivities, and pydefect 0.10.1 for the correction", "known_error": "This sort of defect wasn't checked systematically, but donors' levels deeper than 0.1 eV were 0.3 eV from measured ones on average, and anion vacancies' 0.5 eV; any level at which the 4f shell of Ho gains or loses an electron is missing, and so is any charge that needs one."}, "notes": ["Charges from +1 to −1 were calculated, in a supercell of 72 atoms whose images lie 9.8 Å apart. There, at one mean-value k-point, away from Γ, VASP relaxed eight defect structures with PBEsol, and then, with r²SCAN, the best at each charge that the defect held. A relaxation stops, often at its first step in the second functional, once it is predicted to gain under 4 meV more in the first or 8 meV in the second, and that gain is counted. One that runs out of steps may have up to 50 meV left. The size correction (after Kumagai and Oba) uses a static permittivity of 5.9 to 7.2 by axis.", "The 4f electrons of Ho are held in the core, so any band edge, level or trapping that they would bring is left out.", "A DX centre isn't ruled out, since the search has missed that deep state of charge −1 in other such donors. Only the nearest neighbours are listed, so longer bonds may be left out.", "The remaining notes are on the crystal's structure and ground state.", "The gap in r²SCAN is typically 20 to 30% too narrow, by our tests."], "caution": "Some of these results are doubtful; see the notes after them.", "structure": {"cell": {"a": 11.656, "b": 3.274, "c": 5.655, "beta": 119}, "sites": [["Mg", "2a", 0, 0, 0], ["Mg", "2a", 0.2488, 0, 0.915], ["Mg", "2a", 0.498, 0, 0.5028], ["Zn", "2a", 0.7461, 0, 0.4172], ["O", "2a", 0.0554, 0, 0.723], ["O", "2a", 0.3032, 0, 0.3046], ["O", "2a", 0.5503, 0, 0.2197], ["O", "2a", 0.8053, 0, 0.8086]], "relaxed_in": "r²SCAN", "starting_structure": "an ordered model of a disordered alloy, made by putting other elements into a structure from the Materials Project or the Crystallography Open Database and relaxing it with the learned potential PET-OMat"}, "values": {"host_band_gap_eV": 4.32, "stable_charges": [1, 0], "transition_levels": [{"charges": "+1/0", "above_valence_band_eV": 4.21, "below_conduction_band_eV": 0.11, "kind": "shallow donor"}]}, "ground_state": {"method": "r²SCAN", "program": "our DFT code", "energy_above_hull_meV_per_atom": 82, "magnetic_order": "none"}, "notes_on_the_results": {"notes": ["VASP then ran HSE06 on two of the defect's structures and on the perfect cell, with the atoms held. Those are the states that were stable in r²SCAN or might become so, and the hybrid hasn't tested any other charge. The valence-band top is the perfect cell's highest level, moved by r²SCAN's step from its k-point to the true top, and the gap of 4.3 eV is HSE06's by our DFT code.", "As the Fermi level rises through the gap, the defect's charge goes from +1 to 0. (+1/0) is shallow: no deeper state of its electron was found, and a hydrogen-like model with a calculated band mass of 0.33 free-electron masses binds it by roughly 0.11 eV. No negative state was found to be stable in the gap.", "Counting from the valence-band top, the study from r²SCAN's energies, in the same gap, has (+1/0) shallow, about 0.11 eV from the conduction-band bottom by a hydrogen-like model.", "At a charge of +1, it has 4 O at 2.11 to 2.15 Å, where Zn had 4 O at 1.99 Å.", "In HSE06 some of the charge is in a band at a charge of 0, so that state is left out.", "These further numbers aren't settled. A state at a charge of 0 isn't counted, since some of the charge is in a band. If it is counted, then by HSE06's own states, at +1 and 0, (+1/0) lies 0.25 eV inside the conduction band. The energy of so spread an electron depends on the cell. At its one k-point, the perfect crystal's lowest empty level lies 0.69 eV above the conduction-band bottom, and the electron gains up to 0.15 eV by exchange with itself.", "A shallow level's depth isn't the hybrid's own, since the model takes its mass and permittivity from the study in r²SCAN. HSE06 often makes so wide a gap too narrow, by a few tenths of an eV or, in the widest, by over 2 eV, so levels may lie further from one edge or both than is given, and one just inside the true gap may be missed.", "The remaining notes are on the crystal's structure and ground state.", "Another structure of this formula, one from the Materials Project in space group Pm-3m, lies 60 meV per atom below the crystal."]}, "run_times": {"this_property": ["Our DFT code, r²SCAN single point (8 atoms, 96 k-points): 5 s on 4 vCPUs (AMD EPYC).", "Our DFT code, HSE06 single point (8 atoms, 48 k-points): 14 s on 16 vCPUs (AMD EPYC).", "Our DFT code, r²SCAN single point with band energies (8 atoms, 225 k-points, bands at 4 k-points): 7 s on 4 vCPUs (AMD EPYC).", "Our DFT code, r²SCAN DFPT Γ-point phonons, permittivity and Born charges with their ground state (8 atoms, 96 k-points, further k-points of its own for the field's response): 18 s on 16 vCPUs (Intel Xeon).", "pydefect, finite-size charge corrections, 8 runs: 2 to 3 s each on 4 vCPUs, summing to 17 s.", "Its runs, timed or not, include those on the perfect crystal, and the semilocal search for the defect's structures."]}}